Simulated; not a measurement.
{"formula": "Er2S3", "space_group": "P2_1/m", "property": "an insulator's quasiparticle gap, as photoemission measures it", "method": {"name": "G₀W₀, starting from the crystal as relaxed in r²SCAN", "program": "dft", "settings": {"start": "HSE06"}, "as_run": ["G₀W₀ from HSE06, by the DFT code, on the structure that r²SCAN relaxed in the DFT code, with the screening's full dependence on frequency and without spin–orbit coupling or phonons."], "by_quantity": ["band gap, least direct gap: G₀W₀ from HSE06"], "in_general": "One step of many-body perturbation theory corrects a starting functional's band edges for screened exchange and correlation. Excitons, phonons and spin–orbit coupling, which usually lower absorption edges, are left out. Started from r²SCAN it averaged 0.1 eV above 24 simple solids' measured gaps, and started from HSE06 0.3, scattering by 0.2. From r²SCAN, shallow filled d levels left gaps too narrow, by 1.4 eV in CuCl and 0.5 in ZnO, probably partly because our basis is incomplete. The DFT code calculates the quasiparticle levels. Our own scripts extrapolate them in plane waves and k-points, interpolate the corrections onto the crystal's denser bands, and for heavy atoms may estimate spin–orbit coupling from its effect in r²SCAN.", "caveats": ["Our PAW files hold the 4f electrons of Er in the core, as those of a trivalent ion, so its 4f moments and levels are left out unless a method treats that shell by name."]}, "notes": ["G₀W₀ from HSE06, by the DFT code, on the structure that r²SCAN relaxed in the DFT code, with the screening's full dependence on frequency and without spin–orbit coupling or phonons.", "The 4f electrons of Er are held in the core, so this is the gap between the other bands, and any 4f level inside it is missed. There is no harder PAW file with that core, so every run has the usual one for Er."], "structure": {"cell": {"a": 10.077, "b": 3.975, "c": 17.489, "beta": 98.64}, "sites": [["Er", "2e", 0.0131, 0.25, 0.1006], ["Er", "2e", 0.3112, 0.25, 0.4797], ["Er", "2e", 0.3124, 0.25, 0.7793], ["Er", "2e", 0.3758, 0.25, 0.0701], ["Er", "2e", 0.6699, 0.25, 0.7183], ["Er", "2e", 0.9515, 0.25, 0.3852], ["S", "2e", 0.1328, 0.25, 0.969], ["S", "2e", 0.1815, 0.25, 0.3187], ["S", "2e", 0.2309, 0.25, 0.6273], ["S", "2e", 0.4477, 0.25, 0.9247], ["S", "2e", 0.4928, 0.25, 0.2322], ["S", "2e", 0.5485, 0.25, 0.5759], ["S", "2e", 0.7898, 0.25, 0.8681], ["S", "2e", 0.8624, 0.25, 0.2174], ["S", "2e", 0.8844, 0.25, 0.5323]], "relaxed_in": "r²SCAN", "starting_structure": "a measured one from the Crystallography Open Database"}, "values": {"band_gap_by_G₀W₀_from_HSE06_in_eV": 3.04, "least_direct_gap_by_G₀W₀_from_HSE06_in_eV": 3.04, "excess_of_the_least_direct_gap_over_the_band_gap_by_G₀W₀_from_HSE06_in_eV": 0}, "notes_on_the_results": {"notes": ["Band gap by G₀W₀: 3.04 eV, direct, at Γ.", "In HSE06, G₀W₀'s two edge states lie 2.32 eV apart. With bare exact exchange in place of HSE06's exchange and correlation they would lie 8.4 eV apart, so screening takes back 5.4 eV. The quasiparticles' weights Z are 0.79 at the top and 0.82 at the bottom.", "Convergence: 10 k-points, with the screening and the empty bands cut off at 100 eV, give an unconverged 2.84 eV. Extrapolating the mesh, from 4 and 10 points, changes that by −0.01 eV. Extrapolating the basis, by runs with harder PAW files and cutoffs of up to 260 eV on a coarser mesh, from r²SCAN, and by a remainder that is fitted to higher cutoffs in small cells, changes it by +0.20 eV. The numerical error is about ±0.06 eV, mostly from the basis."], "on_the_method": {"caveats": ["The numerical error is about ±0.06 eV, mostly from the basis."], "uncertainty_of_the_calculation": {"band gap": "0.06 eV"}}}, "run_times": {"this_calculation": ["G₀W₀@HSE06 quasiparticle energies with their ground state (30 atoms, 4 k-points, 1,693 bands, 100 eV screening cutoff): 72 s on 16 vCPUs (AMD EPYC).", "G₀W₀@HSE06 quasiparticle energies with their ground state (30 atoms, 10 k-points, 1,693 bands, 100 eV screening cutoff): 2.1 min on 60 vCPUs (AMD EPYC).", "G₀W₀@r²SCAN quasiparticle energies with their ground state, 2 runs (30 atoms, 2 k-points): 53 s (1,693 bands, 100 eV screening cutoff) and 81 s (1,812 bands, 105 eV screening cutoff) on 4 vCPUs (AMD EPYC).", "G₀W₀@r²SCAN quasiparticle energies with their ground state (30 atoms, 2 k-points, 3,453 bands, 165 eV screening cutoff): 94 s on 16 vCPUs (Intel Xeon).", "G₀W₀@r²SCAN quasiparticle energies with their ground state (30 atoms, 2 k-points, 6,713 bands, 260 eV screening cutoff): 5.3 min on 60 vCPUs (AMD EPYC).", "r²SCAN single point with band energies (30 atoms, 16 k-points, bands at 5 k-points): 7 s on 16 vCPUs (AMD EPYC).", "Together these used 8.4 vCPU-hours."]}}